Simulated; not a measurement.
{"formula": "W3Se4S2", "space_group": "P-6m2", "property": "doping limits", "method": {"name": "r²SCAN+rVV10 supercells of the charged native defects, at one k-point, corrected for their size, and set against HSE06's band edges", "program": "VASP 6.6.1, with our DFT code for the band edges and the permittivity, and pydefect 0.10.1 for the correction", "known_error": "Where two crystals' limits differed by 0.75 eV or more, the one with the lower value had reached the higher measured carrier density in 26 of 26 p-type pairs, mostly against three oxides, and 36 of 47 n-type ones, and in wide gaps the limits can be too hopeful by 0.7 eV or more."}, "notes": ["The limits are from vacancies of W, Se and S; interstitial W, Se and S; the antisites S on W, Se on W, W on S and W on Se. Net charges are in brackets, with any spin. With its electrons paired, each is taken at its usual charges, or, if it has none, at growing charges of both signs, up to one that is too great for it, and beyond 4 only as far as its ions' full charges lead. Unpaired electrons are tried where one of those states has a level for them. A listed state needn't be the defect's stable one anywhere in the gap, and at a high charge may include carriers that the host traps beside it. The supercell has 81 atoms, and its images lie 9.8 Å apart. There, at one mean-value k-point, away from Γ, VASP relaxed 115 defect structures with PBEsol, and then, with r²SCAN+rVV10, each defect's best at each charge that it held. A relaxation stops, often at its first step in the second functional, once it is predicted to gain under 4 meV more in the first or 8 meV in the second, and that gain is counted. One that runs out of steps may have up to 50 meV left. The size correction (after Kumagai and Oba) uses a static permittivity of 5.3 to 13.9 by axis.", "A limit is the Fermi level at which the first of these native defects costs nothing, and says nothing of whether a dopant dissolves or is shallow.", "The remaining notes are on the crystal's structure and ground state.", "With spin–orbit coupling a gap in r²SCAN+rVV10 is usually too narrow, so it needn't be nearer the real one than the gap without."], "caution": "Some of these results are doubtful; see the notes after them.", "structure": {"cell": {"a": 3.253, "c": 20.001}, "sites": [["W", "1a", 0, 0, 0], ["W", "2h", "1/3", "2/3", 0.3197], ["Se", "2g", 0, 0, 0.2356], ["Se", "2g", 0, 0, 0.4038], ["S", "2h", "1/3", "2/3", 0.0768]], "relaxed_in": "r²SCAN+rVV10", "starting_structure": "a calculated one from the Alexandria database"}, "values": {"host_band_gap_eV": 1.07, "p_type_limit_above_valence_band_eV": -2.43, "n_type_limit_below_conduction_band_eV": -1.12, "growth_for_these_limits": "the best for each doping", "are_only_lower_bounds": true}, "ground_state": {"method": "r²SCAN+rVV10", "program": "our DFT code", "energy_above_hull_meV_per_atom": 21, "magnetic_order": "none"}, "notes_on_the_results": {"notes": ["The perfect crystal gains by a distortion that a defect or a carrier set off in another calculation, so it is probably unstable at 0 K, and these numbers are for the undistorted form.", "Aligned by the mean electrostatic potential, HSE06's valence-band top lies 0.21 eV below r²SCAN+rVV10's, and its conduction-band bottom 0.10 eV above r²SCAN+rVV10's, whose gap is 0.77 eV with the supercell's settings. These values leave out spin–orbit coupling, which narrows the ground state's gap by 0.14 eV. The chemical potentials are bounded by the crystal's competing phases, calculated in our DFT code with r²SCAN+rVV10 at 0 K. Any lower form of its own formula is ignored. These energies put the crystal 21 meV per atom above its competing phases of other formulas, which is within the functional's error, so it is taken as level with them, which narrows the chemical potentials' range or fixes them.", "p-type limit: −2.43 eV, counted from the valence-band top into the gap, and so inside the band. Only with the Fermi level there would Se on W (2+) and W on Se (2+) cost nothing. This is with chemical potentials, counted from the elements at 0 K, of −0.69 eV for W, −0.58 eV for Se and −1.03 eV for S, in equilibrium with solid WS₂ from the Materials Project and solid WSe₂ from the Materials Project.", "In that growth, with the Fermi level at the valence-band top, the formation energies, in the order in which the donors would pin it, are 4.87 eV for Se on W (2+), 4.87 eV for W on Se (2+), 5.10 eV for interstitial W (2+, spin 2), 5.16 eV for S on W (2+), 6.14 eV for W on S (2+), 5.09 eV for Se on W (+, spin 1/2), 5.20 eV for S on W (+, spin 1/2), 5.29 eV for W on Se (+, spin 1/2), 5.78 eV for W on S (+, spin 1/2) and 6.13 eV for interstitial W (+, spin 1/2). Where a defect costs more at a greater charge, by these energies it never takes that charge with the Fermi level in the gap. Se on W (2+) has 5 Se at 2.49 to 3.03 Å and 2 W at 2.73 Å, where W had 6 Se at 2.52 Å (of which 1 Se is now 3.15 Å away), and lies 0.7 Å off the site.", "n-type limit: −1.12 eV, counted from the conduction-band bottom into the gap, and so inside the band. Only with the Fermi level there would the W vacancy (4−) cost nothing. This is with chemical potentials, counted from the elements at 0 K, of 0.00 eV for W, −0.92 eV for Se and −1.37 eV for S, in equilibrium with elemental W, solid WS₂ from the Materials Project and solid WSe₂ from the Materials Project.", "In that growth, with the Fermi level at the conduction-band bottom, the formation energies, in the order in which the acceptors would pin it, are 4.50 eV for the W vacancy (4−), 2.77 eV for the S vacancy (2−), 3.29 eV for interstitial Se (2−), 3.67 eV for interstitial S (2−), 2.16 eV for the S vacancy (−, spin 1/2), 5.01 eV for the W vacancy (2−, spin 1), 6.22 eV for Se on W (2−), 6.52 eV for S on W (2−), 3.59 eV for interstitial Se (−, spin 1/2), 3.99 eV for interstitial S (−, spin 1/2), 5.44 eV for the W vacancy (−, spin 1/2), 5.50 eV for W on Se (−, spin 1/2), 6.13 eV for Se on W (−, spin 1/2) and 6.39 eV for S on W (−, spin 1/2). Where a defect costs more at a greater charge, by these energies it never takes that charge with the Fermi level in the gap. Around the W vacancy (4−), its 6 nearest Se (at first 2.52 Å away) move by up to 0.2 Å inwards.", "The S vacancy (2+), the S vacancy (+), the Se vacancy (2+), the Se vacancy (+), interstitial W (4+), interstitial W (5+), interstitial W (3+), S on W (4+), S on W (3+), Se on W (4+), Se on W (3+), W on S (4+), W on S (3+), W on Se (4+) and W on Se (3+) are left out, since each doesn't hold that charge here, and takes electrons from the valence band or from distant atoms. The Se vacancy (2−), the Se vacancy (−), the W vacancy (3−), S on W (4−), S on W (3−), Se on W (4−), Se on W (3−), W on S (2−), W on S (−), W on Se (2−), W on Se (4−) and W on Se (3−) are left out, since each doesn't hold that charge here, and gives electrons to the conduction band or to distant atoms. Whether a defect holds a charge was tested only in PBEsol or r²SCAN, so a state that is left out might be held with the Fermi level between r²SCAN's band edge and HSE06's. Both limits lie beyond r²SCAN's own band edges, so such a state could pin the Fermi level sooner. A hole or an electron in a wide orbital that is made of a band's own states is taken to move with that band's edge from r²SCAN to HSE06. The formation energies above include that change, which is 0.41 eV for S on W (2+), 0.41 eV for Se on W (2+), 0.21 eV for Se on W (+, spin 1/2), 0.82 eV for W on S (2+), 0.21 eV for W on S (+, spin 1/2) and 0.19 eV for the S vacancy (2−). Far inside a band, a charge state that wasn't calculated can form first. So may one that the defect doesn't hold at the band's edge. Such a limit can therefore be too hopeful, by up to about 1 eV.", "A separate study of Se on S found a state at a charge of −1 that isn't counted here. In the same growth it would put the n-type limit at −0.52 eV, so the one that is given may be too hopeful.", "The remaining notes are on the crystal's structure and ground state.", "At its size, the gap in r²SCAN+rVV10 is typically 20 to 40% too narrow, by our tests, and can be under half the real one."]}, "run_times": {"this_property": ["Our DFT code, r²SCAN single point, 2 runs (9 atoms): 12 s (98 k-points) and 19 s (288 k-points) on 4 vCPUs (AMD EPYC).", "Our DFT code, r²SCAN single point with band energies, 3 runs (9 atoms, 200 k-points): from 18 s (bands at 6 k-points) to 24 s (bands at 79 k-points) on 4 vCPUs (AMD EPYC), summing to 65 s.", "Our DFT code, HSE06 single point with band energies (9 atoms, 128 k-points, bands at 3 k-points): 1.8 min on 16 vCPUs (Intel Xeon).", "Our DFT code, HSE06 single point (9 atoms, 128 k-points): 55 s on 16 vCPUs (Intel Xeon).", "Our DFT code, r²SCAN single point with band energies (9 atoms, 162 k-points, bands at 4 k-points): 13 s on 4 vCPUs (Intel Xeon).", "Our DFT code, r²SCAN DFPT Γ-point phonons, permittivity and Born charges with their ground state (9 atoms, 200 k-points, further k-points of its own for the field's response): 65 s on 16 vCPUs (Intel Xeon).", "pydefect, finite-size charge corrections, 148 runs: 2 to 5 s each on 4 vCPUs, summing to 6.9 min.", "Its runs, timed or not, include those on the perfect crystal, and any on an element, but not those behind its hull of competing phases."]}}